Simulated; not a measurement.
{"material": "amorphous Si₉₀Ba₁₀ oxynitride with 55% N", "nominal_atomic_percent": {"Ba": 4.02, "N": 32.91, "O": 26.93, "Si": 36.14}, "how_its_cells_were_made": "The learned potential PET-MAD-S 1.6 cooled 6 melts of about 97 atoms (starting temperature 3700 to 4300 K) at 81 to 94 K/ps, with its pressure corrected to DFT's, to 45% of their starting temperature, and then to 300 K in a few ps. VASP, in r²SCAN+rVV10 without spin, then relaxed each glass's atoms and volume at 0 K. Springs kept the hot anions from pairing. So fast a quench leaves more disorder than a real glass has, and the composition may really crystallise or unmix.", "cell": "Number 4 of 6. One cell's values scatter about the glass's.", "atoms_in_the_cell": {"Ba": 4, "N": 32, "O": 26, "Si": 35}, "structure": {"method": "A learned potential's quench, last relaxed in r²SCAN+rVV10 by our DFT code.", "cubic_cell_side_angstrom": 10.756, "positions_angstrom": {"Ba": [[5.28, 8.2, 3.98], [8.33, 2.44, 0.79], [6.3, 9.45, 10.66], [2.3, 6.16, 7.94]], "N": [[1.92, 3.82, 4.79], [9.1, 6.6, 2.51], [0.61, 1.05, 4.99], [1.63, 9.18, 5.97], [4.52, 2.77, 8.35], [0.08, 8.41, 3.86], [9.08, 9.82, 9.59], [4.09, 4.45, 3.27], [3.57, 1.91, 4.65], [1.97, 2.08, 9.42], [7.07, 9.52, 6.68], [6.47, 6.96, 6.13], [2.41, 6.58, 4.21], [0.38, 0.32, 7.77], [8.76, 2.54, 5.6], [2.84, 4.48, 10.26], [4.34, 8.69, 6.45], [5.05, 5.9, 10.41], [3.54, 9.95, 0.12], [6.15, 2.64, 3.64], [8.78, 5.56, 5.33], [8.6, 1.18, 3.56], [8.08, 9.09, 3.87], [0.62, 6.41, 5.86], [0.41, 3.29, 0.8], [8.24, 1.25, 7.97], [2.13, 5.67, 1.57], [7.16, 7.14, 0.81], [3.19, 0.37, 7.48], [6.83, 3.98, 6.75], [4.4, 6.7, 1.87], [9.5, 10.43, 5.77]], "O": [[1.82, 2.47, 6.85], [2.72, 7.31, 10.34], [10.25, 1.36, 10.06], [8.93, 5.09, 10.66], [0.87, 9.21, 10.57], [8.91, 3.66, 8.44], [6.01, 0.08, 4.03], [4.86, 5.42, 7.97], [4.1, 1.99, 0.18], [9.24, 7.97, 6.4], [5.86, 1.28, 6.56], [9.53, 9.19, 1.55], [6.29, 4.63, 1.66], [9.82, 5.98, 8.01], [4.31, 4.22, 5.97], [7.16, 0.15, 1.68], [4.18, 0.72, 2.35], [9.77, 7.36, 10.62], [6.45, 5.28, 4.19], [7.32, 5.77, 8.82], [5.73, 0.17, 8.61], [1.76, 1.02, 1.09], [5.76, 7.84, 8.6], [8.47, 3.9, 3.2], [0.03, 4.94, 3.63], [2.45, 8.81, 8.5]], "Si": [[9.22, 5.33, 3.65], [7.5, 10.63, 3.2], [0.89, 1.89, 10.75], [2.42, 8.95, 10.17], [10.01, 8.98, 10.71], [8.71, 6.55, 0.82], [9.75, 6.46, 6.41], [5.77, 4.25, 3.15], [5.87, 8.24, 6.98], [8.41, 9.15, 5.65], [4.92, 1.3, 3.69], [1.78, 1.28, 7.96], [7.08, 5.5, 5.71], [3.01, 9.43, 7.08], [5.2, 3.98, 7.29], [3.36, 0.65, 0.91], [9.49, 8.31, 2.95], [8.8, 5.18, 9.02], [1.59, 4.37, 0.71], [5.81, 6.26, 8.99], [7.86, 2.64, 4.1], [1.86, 2.16, 5.24], [9.67, 0.39, 8.8], [3.46, 6.08, 0.35], [1.21, 7.85, 4.87], [3.6, 3.64, 4.66], [4.68, 1.14, 7.73], [3.44, 2.92, 9.75], [0.41, 10.41, 6.13], [3.22, 5.91, 2.84], [1.21, 5.33, 4.64], [5.89, 6.15, 1.09], [8.17, 2.86, 7.19], [9.64, 1.15, 4.95], [6.92, 0.28, 7.42]]}}, "density": {"method": "The volume that VASP's r²SCAN+rVV10 gave after the learned potential's quench.", "known_error": "It was 4% from the measured density (root mean square) in 45 oxide glasses and dense films.", "g_per_cm3": 3.2}, "thermal_conductivity": {"method": "Calculated by the harmonic theory of Allen and Feldman, in r²SCAN+rVV10 without spin, by our plane-wave PAW DFT code. That relaxed the cell's atoms again at its volume, to 0.003 eV/Å, and found its force constants by perturbation theory, at 500 eV and Γ. They were interpolated to 4×4×4 wavevectors, with the long-ranged forces of the Born charges. A mode's diffusivity sums its couplings to the others by the heat flux, and we gave that sum's delta function a Gaussian's standard deviation of 1.7 meV, which is four spacings of the lower half of the modes. The modes have Bose–Einstein statistics, and the structure is frozen at every temperature. Anharmonicity, the long free paths of sound waves, any electrons' heat and a film's interfaces are left out.", "known_error": "It usually reads low, and it failed its check on films. For about 55 bulk oxide glasses at room temperature, it gave a median 0.8 of the measured value, and 0.65 to 1.1 for eight in ten. About a quarter of those were measured as diffusivities, which we multiplied by our own heat capacities. For 19 oxide and nitride films the median was 0.8 too, but that range was 0.5 to 1.6, and it predicted the changes between one laboratory's films no better than assuming none. In–Zn and In–Ga–Zn oxides read 0.45 to 0.75, and no oxide of Hf or Zr could be checked. Other temperatures are nearly unchecked, and the cold values can be much lower still, as Si₃N₄'s was at 100 K.", "at_300_k_w_per_m_k": 0.999, "along_x_y_and_z_at_300_k_w_per_m_k": [0.994, 1.04, 0.96], "by_temperature_w_per_m_k": {"100 K": 0.389, "150 K": 0.61, "200 K": 0.778, "250 K": 0.903, "300 K": 0.999, "400 K": 1.13, "500 K": 1.21, "600 K": 1.26}}, "dielectric_response": {"method": "Perturbation theory in r²SCAN+rVV10 by our DFT code, on a shifted 2×2×2 mesh, with the ions' part from the harmonic modes at Γ. One soft mode can dominate that part in a cell.", "known_error": "These weren't themselves checked against measurements. In 356 oxide cells both constants were a median 2% above those of a method in VASP, whose static constant erred by about 25% against measured oxides. That one was 1.6 to 1.8 times too high for five of nine films with much La or Zr, and only 0.4 to 0.6 of the four highest measured constants, those of Nb₂O₅, SrTa₂O₆, LaLuO₃ and a bismuth borate.", "electronic_dielectric_constant": 3.29, "static_dielectric_constant": 7.66, "mean_born_charges_e": {"Ba": 2.76, "N": -2.28, "O": -1.94, "Si": 3.21}}, "run_times": ["r²SCAN+rVV10 relaxation, perturbation theory with a field and Allen–Feldman sums in our DFT code (97 atoms): 433 s on 16 vCPUs (AMD EPYC)."]}